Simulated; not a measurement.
{"step": "HI* + F* → HF* + I*", "covered_by": "F*, 14 in the cell, or 13.6 a nm²", "face": "Ir(111)", "about": "Part of a network of reactions for the thermal atomic layer deposition of Ir on itself. The slab was cut from the crystal at rev-vdW-DF2's lattice (a = 3.859 Å), and is 11.1 Å thick, with its lowest 67% of atoms held. In rev-vdW-DF2's tests of this slab with Cl, CO and an adatom, a finer k-mesh than the energies' moved an energy of adsorption by up to 0.02 eV (1.0%), a wider cell (where the site was the same) by 0.05 eV (2.3%), and more held layers by 0.06 eV (2.9%), where the percentages are of those energies' mean size.", "method": "Plane-wave PAW DFT in our DFT code. rev-vdW-DF2 made the structures and vibrations, from starts that learned potentials proposed, and r²SCAN+rVV10, optB88-vdW and RPBE are single points on those structures. optB88-vdW is close kin to rev-vdW-DF2, so their agreement shows little. RPBE has no dispersion, so it binds large fragments too weakly, to the slab and to each other. A star marks what is adsorbed. Energies are electronic, with no zero-point energy unless they say so. PET-MAD ran with D3 dispersion. The slab is Ir96, with its lowest 64 atoms held, in a cell of 1.03 nm² by 27.5 Å, with a dipole correction. Its k-mesh is 2×2 shifted for structures and 3×3 shifted for energies, which are extrapolated from a Gaussian smearing of 0.2 eV. Each energy had a search for lower electronic states. rev-vdW-DF2's also tested for a magnet, and the other methods have spin only where it found one. In a bond or a structure the slab's atoms are marked (s) and the layer's (l), and z is from the slab's highest atom under the layer alone. Atoms count as bonded within 1.22 times the sum of their covalent radii plus 0.1 Å, and hollows of different stacking aren't told apart. Wavenumbers are with the slab held still, so by the reduced mass the stretch of a bond to one of its atoms is too low, by up to about half where that atom is much the lighter. The layer is held still too, so the stretch of a heavy atom's bond to one of its light atoms can be several times too low. The layer's copies are spectators, and whatever the equation names is added to them. Every structure has that same count, which stay whole on the slab but are arranged anew, and its energy is taken against the layer alone, as its own search arranged it, which needn't be the lowest way. What is added can squeeze the spectators into the rest of a small cell, which can cost more than on a wide face at this coverage. Only a metal atom that is added, bare or in a complex, may bond to spectators, and not if one of its ligands is their like. Any other bond to one counts as another species, and so as another step. Whether such a layer would form, or last at a process's temperature, isn't tested here. Each reactant and product is at its lowest found, in a cell of its own with the whole layer.", "the_layer_alone_in_rev-vdW-DF2": {"copies_by_their_bonds": {"F to 1 Ir": 14}}, "search": "The learned potential PET-MAD began 18 scans and 40 guesses with the bonds half made, tried tops in 80 further arrangements of the spectators, and refined the lowest. DFT tried 1 of its lowest paths, and a lower one may exist. Moves between sites, of the spectators too, are taken to be faster than the step.", "known_errors": ["Against 15 barriers of small molecules on Ru, Rh, Ir and NiAl, derived from measurements (three are those of functionals that match molecular beams, one of them RPBE), the mean absolute error was 0.41 eV (46% of the mean size) in rev-vdW-DF2, 0.50 (55%) in r²SCAN+rVV10, 0.35 (39%) in optB88-vdW and 0.16 (18%) in RPBE. On average rev-vdW-DF2 put the 7 from the gas 0.56 eV (77%) too low, the 5 splittings on the surface 0.29 eV (31%) too low and the 3 recombinations 0.28 eV (22%) too high. In rev-vdW-DF2, 29 differences between them of over 0.2 eV (0.87 on average) were 58% off, and 86% had the right sign. So rev-vdW-DF2 missed our pass mark (0.2 eV and 25%, with differences under 50% off and 85% right in sign). RPBE met it. Trends between faces are barely tested. No measured case had a halogen, a precursor or a large ligand, or was on Mo or a silicide.", "That check is of clean faces. Among spectators only two values were checked, water's binding among O on Ru and CO's barrier to burning among O on Rh (with 0.44 of a layer, against the measured 0.5), and the mean absolute error was 0.18 eV (20% of the mean size) in rev-vdW-DF2, 0.33 (37%) in r²SCAN+rVV10, 0.18 (21%) in optB88-vdW and 0.27 (30%) in RPBE. These are too few for a pass.", "A lower arrangement may exist. A fragment that is no step's reactant has seldom had such a start.", "Of 161 random states and tops on covered faces, a search twice as long from another seed found one lower by over 0.1 eV for 29 (18%), by 1.12 eV at most, and only a higher one for 25. It found one for 1 of the 2 that had none.", "In 14 random cases with no spin in the narrower cells, VASP's r²SCAN+rVV10 gave the saddles' heights over their two ends within 0.008 eV of this program's on average (1.0% of their mean size), and 0.04 eV at worst."], "outcome": "On the lowest proposed path DFT couldn't converge this step's saddle, so the barrier is only an estimate, which may be too high or too low. The top is no stationary point: DFT relaxed it with its reacting coordinates held where PET-MAD's path was highest, and with springs on any other bond within the adsorbate that was about to part. ", "in_rev-vdW-DF2": {"apart": {"HI*": "I to 1 Ir", "F*": "F to 1 Ir", "I*": "I to 2 Ir"}, "at_the_top": {"bonds_to_the_slab_Å": {"I1–Ir(s)": [2.67], "F3–Ir(s)": [1.92]}, "own_bonds_Å": {"I1–H2": 1.63}, "bader_charge_e": 0.25, "bader_charges_e": {"I1": 0.66, "H2": 0.09, "F3": -0.5}, "work_function_eV": {"the_layer_alone": 8.56, "with_it": 7.51}, "wavenumbers_cm-1": "392i 89 96 117 198 243 438 540 2159", "to_the_nearest_spectators_Å": ["H2–F(l) 1.81", "F3–F(l) 2.67", "F3–F(l) 2.70"], "structure_Å": "I1 0.00 0.00 2.71; H2 -0.28 -1.60 2.85; F3 1.34 -2.55 1.91; Ir(s) -0.04 -0.12 0.05; Ir(s) 1.32 -2.49 -0.01; F(l) -1.45 -2.61 1.91; F(l) 2.70 -4.86 1.87; F(l) -0.03 -4.88 1.88"}}, "notes": ["Where a top lies below the reactants or the products, the barrier is only the rise to the higher of those."], "doubts": ["Some of these results are doubtful; see the notes after them."], "notes_on_the_results": {"doubts": ["In rev-vdW-DF2 1 of 2 starts of HI* didn't stay as they were. The lowest of those became H* + I*, 0.56 eV below the given state, which may be short-lived."]}, "run_times": ["a search for a fragment's layers with the learned potential PET-MAD (118 atoms): 2,085 s on 16 vCPUs (AMD EPYC).", "anneals by molecular dynamics, and relaxations with a learned potential, and not DFT (110 atoms): 94 s on one shared H100.", "relaxations with a learned potential, and not DFT (110 atoms): 1 s on one shared H100.", "rev-vdW-DF2 relaxation of a slab in our DFT code, 4 runs (110 atoms): 66 to 93 s each on 16 vCPUs (AMD EPYC).", "rev-vdW-DF2 single point on a slab in our DFT code, with a search for lower electronic states, 3 runs (110 to 113 atoms): 64 to 738 s each on 16 vCPUs (AMD EPYC).", "a search for a fragment's poses with the learned potential PET-MAD (98 atoms): 182 s on 16 vCPUs (AMD EPYC).", "a search for a fragment's poses among spectators with the learned potential PET-MAD (112 atoms): 773 s on 16 vCPUs (Intel Xeon).", "a search for a step's saddles with the learned potential PET-MAD (113 atoms): 2,272 s on 16 vCPUs (AMD EPYC).", "rev-vdW-DF2 search for a saddle and its ends in our DFT code, with the learned potential PET-MAD choosing the steps (113 atoms): 871 s on 16 vCPUs (Intel Xeon).", "r²SCAN+rVV10 single point on a slab in our DFT code, with a search for lower electronic states, 2 runs (110 to 113 atoms): 309 to 623 s each on 16 vCPUs (AMD EPYC, Intel Xeon).", "optB88-vdW single point on a slab in our DFT code, with a search for lower electronic states, 2 runs (110 to 113 atoms): 61 to 116 s each on 16 vCPUs (AMD EPYC).", "RPBE single point on a slab in our DFT code, with a search for lower electronic states, 2 runs (110 to 113 atoms): 54 to 80 s each on 16 vCPUs (AMD EPYC).", "rev-vdW-DF2 force constants of an adsorbate by finite differences in our DFT code (113 atoms): 524 s on 16 vCPUs (AMD EPYC)."]}